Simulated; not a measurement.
{"formula": "BiNpCl6", "space_group": "R-3", "property": "refractive index and optical absorption", "method": {"name": "r²SCAN+rVV10 by independent particles, moved to HSE06's gap, without excitons, local fields, phonons or spin–orbit coupling", "program": "dft", "known_error": "In our test on PbTe, whose gap spin–orbit coupling nearly closes, this method falsely made it a solar cell of 28% efficiency."}, "notes": ["In a magnet one shift for all transitions is crude, and those within an ion's own shell, which colour many such crystals, are missing. With Bi and Np, spin–orbit coupling could lower the edge by anything from almost nothing to about 1.2 eV, and no value from this spectrum is corrected for that. If p, d or f levels of Bi and Np form a band edge, spin–orbit coupling mixes them, which can brighten a weak or forbidden transition, though not one that parity forbids. r²SCAN+rVV10 misplaces the f levels of Np, so the transitions from or to them are unreliable.", "Spin–orbit coupling, which is left out, splits a partly filled f shell, and may change the gap and this spectrum markedly.", "The onsets share the error of HSE06's gap. We have no test on such magnets, and in our tests on four magnetic dioxides of actinides HSE06 missed the measured gap by 0.3 eV on average.", "Coordinates of k are in the reciprocal axes of the conventional cell.", "The remaining notes are on the crystal's structure and ground state.", "A partly filled 5f shell has several states in r²SCAN, and a calculation can end in one that is up to 0.1 eV per atom above the lowest, with another gap and another ranking of the magnetic orders.", "The ground state's moments on neptunium are the spins alone, without the orbital moments that spin–orbit coupling brings. The real moments on neptunium, and their order, may be quite different, or they may vanish.", "r²SCAN puts the filled 5f levels of neptunium too high and the empty ones too low, so the real gap may be much wider than r²SCAN's, as it was by 1.5 to 2 eV in our tests of three dioxides.", "With spin–orbit coupling a gap in r²SCAN+rVV10 is usually too narrow, so it needn't be nearer the real one than the gap without.", "r²SCAN+rVV10 can choose the wrong magnetic order, or give one to a crystal that really has none."], "caution": "Some of these results are doubtful; see the notes after them.", "structure": {"cell": {"a": 6.54, "c": 19.001}, "sites": [["Bi", "3a", 0, 0, 0], ["Np", "3b", 0, 0, 0.5], ["Cl", "18f", 0.0005, 0.3206, 0.2513]], "relaxed_in": "r²SCAN+rVV10", "starting_structure": "a calculated one from the Alexandria database"}, "values": {"refractive_index_at_long_wavelengths": 2.0, "electronic_permittivity": 3.99, "refractive_index_at_589_nm": 2.09, "refractive_index_at_589_nm_by_polarisation": {"across c": 2.06, "along c": 2.13}, "birefringence_at_long_wavelengths": 0.045, "birefringence_at_589_nm": 0.068, "abbe_number": 12, "onset_of_direct_absorption_at_1_per_μm_eV": 3.01, "onset_above_band_gap_eV": 0.12, "onset_of_direct_absorption_at_10_per_μm_eV": 3.16, "direct_absorption_at_589_nm_per_μm": 0, "efficiency_of_an_ideal_solar_cell_0.5_μm_thick_by_direct_absorption_percent": 4.2}, "ground_state": {"method": "r²SCAN+rVV10", "program": "dft", "energy_above_hull_meV_per_atom": 76, "magnetic_order": "ferromagnetic", "kind_of_order_is_decided_in_this_method": false}, "notes_on_the_results": {"notes": ["Spin–orbit coupling takes much of r²SCAN+rVV10's gap, so this spectrum, which lacks it, may be far from the real one.", "Every transition is moved up by 1.17 eV, which makes the least direct gap 3.01 eV, as in HSE06. The band gap in HSE06 is 2.89 eV, and without phonons nothing is absorbed between the two.", "The transition across r²SCAN+rVV10's least direct gap, at the zone-boundary point k = (0, 0, 1.5), is forbidden or nearly so: its Kane energy 2|p|²/m is under 0.01 eV. The first transition at that point whose mean Kane energy is 1 eV or more lies 2.69 eV higher.", "The polarisations' onsets lie close together: their spread, from where one reaches 1 per μm to where all do, is 0.01 eV.", "Up to 10 eV, the mean ε₂, smoothed by 0.1 eV, has peaks of 2.2 at 3.5 eV, 0.59 at 5.0 eV, 5.5 at 5.9 eV and 5.6 at 6.6 eV.", "Sunlight (AM1.5G) offers 2.5 mA/cm² above the band gap of 2.89 eV, of which a film 500 nm thick on a mirror, with no reflection at its front, absorbs 1.8 by direct transitions. With only the radiative loss of a perfect absorber with that gap, a film's efficiency would be 4.2%.", "The remaining notes are on the crystal's structure and ground state.", "The magnetic order is undecided, since the lowest states are too close to rank with confidence.", "The gap depends on the order: in r²SCAN+rVV10 and on the same k-points, another state, with opposed spins and no net moment, has a gap that is 0.10 eV wider."]}, "run_times": {"this_property": ["HSE06 single point with band energies, 2 runs (8 atoms, 50 k-points, bands at 3 k-points, spin-polarised): 1.8 to 3.5 min each on 16 vCPUs (Intel Xeon).", "PBEsol+U single point, 2 runs (8 atoms, 16 k-points, spin-polarised): 6 to 37 s each on 4 vCPUs (Intel Xeon).", "PBEsol+U search for the lowest filling of the orbitals (8 atoms, 16 k-points, spin-polarised, light settings): 79 s on 4 vCPUs (Intel Xeon).", "r²SCAN+rVV10 single point with independent-particle optics, 2 runs (8 atoms, 200 k-points, spin-polarised): 28 s (1 k-point for the optics, 28 empty bands) and 2.7 min (54 empty bands, k·p interpolation between the k-points) on 16 vCPUs (Intel Xeon).", "Together these used 2.4 vCPU-hours."]}}